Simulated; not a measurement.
{"series": "Monolayers of α-In₂Se₃'s type, with S–Al–X–In–S from the bottom", "what_changes": "the element X", "about": "These values are gathered from the members' own records, and the series may have further members that aren't given here. A pair of members is compared in the methods that have both. The methods disagree on it if two put it in opposite orders, each by more than any stated margin, and it's otherwise too close to tell if one is within that margin. Signs are counted likewise. A percentage is null where the mean size is within the margin. Agreement between methods doesn't show that they're right.", "quantities": [{"quantity": "the size of the polarisation, in pC/m", "methods_and_checks": ["Plane-wave PAW DFT in VASP, for free-standing layers with static nuclei, each in its method's own structure. Any values in HSE06 or the RPA are instead single points on the r²SCAN+rVV10 structures. Each layer's type of structure is assumed, and it may never have been made in that form. The cell is hexagonal, with 5 atoms. In the polar form the planes are stacked as AbBcA from the bottom, so that the lower metal is fourfold and the upper one sixfold, and reversal swaps those. The polar shift is the middle anion's height over the metals' mean. A metal counts as sixfold if its second distance to that anion is under 1.38 times its first, unless both metals' are over 1.3 times and they have slid over 0.3 of the lattice constant from the stacking AbCaB. The barrier is the top of the path over the polar form, with that form's lattice held. Polarisations, energies and gaps weren't checked against measurements. r²SCAN+rVV10's polar displacements are 21% off those measured in bulk crystals."], "members": [{"member": "AlInS₂Se (S–Al–Se–In–S from the bottom)", "note": "In r²SCAN+rVV10, r²SCAN, PBEsol and LDA another form lies lower. In PBEsol and LDA its path has a deeper well, and so a climb that is greater than the barrier. Its two polarities differ, and r²SCAN+rVV10's barrier back is 38 meV.", "r²SCAN+rVV10": 16.72, "r²SCAN": 16.54, "PBEsol": 14.89, "LDA": 15.2, "HSE06": 16.84}, {"member": "AlInS₃ (S–Al–S–In–S from the bottom)", "note": "In r²SCAN+rVV10, r²SCAN, PBEsol and LDA another form lies lower. Its two polarities differ, and r²SCAN+rVV10's barrier back is 33 meV.", "r²SCAN+rVV10": 17.62, "r²SCAN": 17.36, "PBEsol": 15.86, "LDA": 16.21, "HSE06": 17.81}], "agreement": {"margin": 0.1, "all methods": {"on_each_member's_sign": {"agree": 2, "disagree": 0}, "on_each_pair's_order": {"agree": 1, "disagree": 0}}, "r²SCAN against r²SCAN+rVV10": {"on_each_member's_sign": {"agree": 2, "disagree": 0}, "on_each_pair's_order": {"agree": 1, "disagree": 0}, "mean_difference": -0.22, "mean_absolute_difference_as_percent_of_the_mean_size": 1.3, "mean_absolute_difference_in_changes_between_members_as_percent_of_their_mean_size": 8.9}, "PBEsol against r²SCAN+rVV10": {"on_each_member's_sign": {"agree": 2, "disagree": 0}, "on_each_pair's_order": {"agree": 1, "disagree": 0}, "mean_difference": -1.79, "mean_absolute_difference_as_percent_of_the_mean_size": 10.5, "mean_absolute_difference_in_changes_between_members_as_percent_of_their_mean_size": 7.8}, "LDA against r²SCAN+rVV10": {"on_each_member's_sign": {"agree": 2, "disagree": 0}, "on_each_pair's_order": {"agree": 1, "disagree": 0}, "mean_difference": -1.46, "mean_absolute_difference_as_percent_of_the_mean_size": 8.5, "mean_absolute_difference_in_changes_between_members_as_percent_of_their_mean_size": 12.2}, "HSE06 against r²SCAN+rVV10": {"on_each_member's_sign": {"agree": 2, "disagree": 0}, "on_each_pair's_order": {"agree": 1, "disagree": 0}, "mean_difference": 0.155, "mean_absolute_difference_as_percent_of_the_mean_size": 0.9, "mean_absolute_difference_in_changes_between_members_as_percent_of_their_mean_size": 7.8}}}, {"quantity": "the barrier to uniform reversal with the lattice held, in meV per cell", "methods_and_checks": ["Plane-wave PAW DFT in VASP, for free-standing layers with static nuclei, each in its method's own structure. Any values in HSE06 or the RPA are instead single points on the r²SCAN+rVV10 structures. Each layer's type of structure is assumed, and it may never have been made in that form. The cell is hexagonal, with 5 atoms. In the polar form the planes are stacked as AbBcA from the bottom, so that the lower metal is fourfold and the upper one sixfold, and reversal swaps those. The polar shift is the middle anion's height over the metals' mean. A metal counts as sixfold if its second distance to that anion is under 1.38 times its first, unless both metals' are over 1.3 times and they have slid over 0.3 of the lattice constant from the stacking AbCaB. The barrier is the top of the path over the polar form, with that form's lattice held. Polarisations, energies and gaps weren't checked against measurements. r²SCAN+rVV10's polar displacements are 21% off those measured in bulk crystals."], "members": [{"member": "AlInS₂Se (S–Al–Se–In–S from the bottom)", "note": "In r²SCAN+rVV10, r²SCAN, PBEsol and LDA another form lies lower. In PBEsol and LDA its path has a deeper well, and so a climb that is greater than the barrier. Its two polarities differ, and r²SCAN+rVV10's barrier back is 38 meV.", "r²SCAN+rVV10": 186.82, "r²SCAN": 204.22, "PBEsol": 23.3, "LDA": 20.99, "HSE06": 126.77}, {"member": "AlInS₃ (S–Al–S–In–S from the bottom)", "note": "In r²SCAN+rVV10, r²SCAN, PBEsol and LDA another form lies lower. Its two polarities differ, and r²SCAN+rVV10's barrier back is 33 meV.", "r²SCAN+rVV10": 342.07, "r²SCAN": 361.48, "PBEsol": 161.12, "LDA": 155.86, "HSE06": 277.71}], "agreement": {"margin": 0.5, "all methods": {"on_each_member's_sign": {"agree": 2, "disagree": 0}, "on_each_pair's_order": {"agree": 1, "disagree": 0}}, "r²SCAN against r²SCAN+rVV10": {"on_each_member's_sign": {"agree": 2, "disagree": 0}, "on_each_pair's_order": {"agree": 1, "disagree": 0}, "mean_difference": 18.4, "mean_absolute_difference_as_percent_of_the_mean_size": 7.0, "mean_absolute_difference_in_changes_between_members_as_percent_of_their_mean_size": 1.3}, "PBEsol against r²SCAN+rVV10": {"on_each_member's_sign": {"agree": 2, "disagree": 0}, "on_each_pair's_order": {"agree": 1, "disagree": 0}, "mean_difference": -172.0, "mean_absolute_difference_as_percent_of_the_mean_size": 65.1, "mean_absolute_difference_in_changes_between_members_as_percent_of_their_mean_size": 11.2}, "LDA against r²SCAN+rVV10": {"on_each_member's_sign": {"agree": 2, "disagree": 0}, "on_each_pair's_order": {"agree": 1, "disagree": 0}, "mean_difference": -176.0, "mean_absolute_difference_as_percent_of_the_mean_size": 66.6, "mean_absolute_difference_in_changes_between_members_as_percent_of_their_mean_size": 13.1}, "HSE06 against r²SCAN+rVV10": {"on_each_member's_sign": {"agree": 2, "disagree": 0}, "on_each_pair's_order": {"agree": 1, "disagree": 0}, "mean_difference": -62.2, "mean_absolute_difference_as_percent_of_the_mean_size": 23.5, "mean_absolute_difference_in_changes_between_members_as_percent_of_their_mean_size": 2.8}}}, {"quantity": "the energy with sixfold metals and the middle anion centred (AbCaB) over the polar form's, on that form's lattice, in meV per cell", "methods_and_checks": ["Plane-wave PAW DFT in VASP, for free-standing layers with static nuclei, each in its method's own structure. Any values in HSE06 or the RPA are instead single points on the r²SCAN+rVV10 structures. Each layer's type of structure is assumed, and it may never have been made in that form. The cell is hexagonal, with 5 atoms. In the polar form the planes are stacked as AbBcA from the bottom, so that the lower metal is fourfold and the upper one sixfold, and reversal swaps those. The polar shift is the middle anion's height over the metals' mean. A metal counts as sixfold if its second distance to that anion is under 1.38 times its first, unless both metals' are over 1.3 times and they have slid over 0.3 of the lattice constant from the stacking AbCaB. The barrier is the top of the path over the polar form, with that form's lattice held. Polarisations, energies and gaps weren't checked against measurements. r²SCAN+rVV10's polar displacements are 21% off those measured in bulk crystals."], "members": [{"member": "AlInS₂Se (S–Al–Se–In–S from the bottom)", "note": "In r²SCAN+rVV10, r²SCAN, PBEsol and LDA another form lies lower. In PBEsol and LDA its path has a deeper well, and so a climb that is greater than the barrier. Its two polarities differ, and r²SCAN+rVV10's barrier back is 38 meV.", "r²SCAN+rVV10": 161.46, "r²SCAN": 211.34, "PBEsol": -21.92, "LDA": -33.93, "HSE06": 166.42}, {"member": "AlInS₃ (S–Al–S–In–S from the bottom)", "note": "In r²SCAN+rVV10, r²SCAN, PBEsol and LDA another form lies lower. Its two polarities differ, and r²SCAN+rVV10's barrier back is 33 meV.", "r²SCAN+rVV10": 355.92, "r²SCAN": 410.83, "PBEsol": 168.83, "LDA": 148.32, "HSE06": 370.15}], "agreement": {"margin": 0.5, "all methods": {"on_each_member's_sign": {"agree": 1, "disagree": 1}, "on_each_pair's_order": {"agree": 1, "disagree": 0}}, "r²SCAN against r²SCAN+rVV10": {"on_each_member's_sign": {"agree": 2, "disagree": 0}, "on_each_pair's_order": {"agree": 1, "disagree": 0}, "mean_difference": 52.4, "mean_absolute_difference_as_percent_of_the_mean_size": 20.3, "mean_absolute_difference_in_changes_between_members_as_percent_of_their_mean_size": 2.6}, "PBEsol against r²SCAN+rVV10": {"on_each_member's_sign": {"agree": 1, "disagree": 1}, "on_each_pair's_order": {"agree": 1, "disagree": 0}, "mean_difference": -185.0, "mean_absolute_difference_as_percent_of_the_mean_size": 71.6, "mean_absolute_difference_in_changes_between_members_as_percent_of_their_mean_size": 1.9}, "LDA against r²SCAN+rVV10": {"on_each_member's_sign": {"agree": 1, "disagree": 1}, "on_each_pair's_order": {"agree": 1, "disagree": 0}, "mean_difference": -201.0, "mean_absolute_difference_as_percent_of_the_mean_size": 77.9, "mean_absolute_difference_in_changes_between_members_as_percent_of_their_mean_size": 6.3}, "HSE06 against r²SCAN+rVV10": {"on_each_member's_sign": {"agree": 2, "disagree": 0}, "on_each_pair's_order": {"agree": 1, "disagree": 0}, "mean_difference": 9.59, "mean_absolute_difference_as_percent_of_the_mean_size": 3.7, "mean_absolute_difference_in_changes_between_members_as_percent_of_their_mean_size": 4.8}}}, {"quantity": "the polar shift, in Å", "methods_and_checks": ["Plane-wave PAW DFT in VASP, for free-standing layers with static nuclei, each in its method's own structure. Any values in HSE06 or the RPA are instead single points on the r²SCAN+rVV10 structures. Each layer's type of structure is assumed, and it may never have been made in that form. The cell is hexagonal, with 5 atoms. In the polar form the planes are stacked as AbBcA from the bottom, so that the lower metal is fourfold and the upper one sixfold, and reversal swaps those. The polar shift is the middle anion's height over the metals' mean. A metal counts as sixfold if its second distance to that anion is under 1.38 times its first, unless both metals' are over 1.3 times and they have slid over 0.3 of the lattice constant from the stacking AbCaB. The barrier is the top of the path over the polar form, with that form's lattice held. Polarisations, energies and gaps weren't checked against measurements. r²SCAN+rVV10's polar displacements are 21% off those measured in bulk crystals."], "members": [{"member": "AlInS₂Se (S–Al–Se–In–S from the bottom)", "note": "In r²SCAN+rVV10, r²SCAN, PBEsol and LDA another form lies lower. In PBEsol and LDA its path has a deeper well, and so a climb that is greater than the barrier. Its two polarities differ, and r²SCAN+rVV10's barrier back is 38 meV.", "r²SCAN+rVV10": 0.249, "r²SCAN": 0.249, "PBEsol": 0.265, "LDA": 0.266}, {"member": "AlInS₃ (S–Al–S–In–S from the bottom)", "note": "In r²SCAN+rVV10, r²SCAN, PBEsol and LDA another form lies lower. Its two polarities differ, and r²SCAN+rVV10's barrier back is 33 meV.", "r²SCAN+rVV10": 0.237, "r²SCAN": 0.237, "PBEsol": 0.253, "LDA": 0.254}], "agreement": {"margin": 0.01, "all methods": {"on_each_member's_sign": {"agree": 2, "disagree": 0}, "on_each_pair's_order": {"agree": 1, "disagree": 0}}, "r²SCAN against r²SCAN+rVV10": {"on_each_member's_sign": {"agree": 2, "disagree": 0}, "on_each_pair's_order": {"agree": 1, "disagree": 0}, "mean_difference": 0.0, "mean_absolute_difference_as_percent_of_the_mean_size": 0.0, "mean_absolute_difference_in_changes_between_members_as_percent_of_their_mean_size": 0.0}, "PBEsol against r²SCAN+rVV10": {"on_each_member's_sign": {"agree": 2, "disagree": 0}, "on_each_pair's_order": {"agree": 1, "disagree": 0}, "mean_difference": 0.016, "mean_absolute_difference_as_percent_of_the_mean_size": 6.6, "mean_absolute_difference_in_changes_between_members_as_percent_of_their_mean_size": 0.0}, "LDA against r²SCAN+rVV10": {"on_each_member's_sign": {"agree": 2, "disagree": 0}, "on_each_pair's_order": {"agree": 1, "disagree": 0}, "mean_difference": 0.017, "mean_absolute_difference_as_percent_of_the_mean_size": 7.0, "mean_absolute_difference_in_changes_between_members_as_percent_of_their_mean_size": 0.0}}}, {"quantity": "the gap, in eV", "methods_and_checks": ["Plane-wave PAW DFT in VASP, for free-standing layers with static nuclei, each in its method's own structure. Any values in HSE06 or the RPA are instead single points on the r²SCAN+rVV10 structures. Each layer's type of structure is assumed, and it may never have been made in that form. The cell is hexagonal, with 5 atoms. In the polar form the planes are stacked as AbBcA from the bottom, so that the lower metal is fourfold and the upper one sixfold, and reversal swaps those. The polar shift is the middle anion's height over the metals' mean. A metal counts as sixfold if its second distance to that anion is under 1.38 times its first, unless both metals' are over 1.3 times and they have slid over 0.3 of the lattice constant from the stacking AbCaB. The barrier is the top of the path over the polar form, with that form's lattice held. Polarisations, energies and gaps weren't checked against measurements. r²SCAN+rVV10's polar displacements are 21% off those measured in bulk crystals."], "members": [{"member": "AlInS₂Se (S–Al–Se–In–S from the bottom)", "note": "In r²SCAN+rVV10, r²SCAN, PBEsol and LDA another form lies lower. In PBEsol and LDA its path has a deeper well, and so a climb that is greater than the barrier. Its two polarities differ, and r²SCAN+rVV10's barrier back is 38 meV.", "r²SCAN+rVV10": 1.626, "r²SCAN": 1.608, "PBEsol": 1.055, "PBEsol with spin–orbit coupling": 0.933, "LDA": 1.054, "HSE06": 1.944}, {"member": "AlInS₃ (S–Al–S–In–S from the bottom)", "note": "In r²SCAN+rVV10, r²SCAN, PBEsol and LDA another form lies lower. Its two polarities differ, and r²SCAN+rVV10's barrier back is 33 meV.", "r²SCAN+rVV10": 2.025, "r²SCAN": 2.09, "PBEsol": 1.589, "PBEsol with spin–orbit coupling": 1.559, "LDA": 1.483, "HSE06": 2.514}], "agreement": {"margin": 0.02, "all methods": {"on_each_member's_sign": {"agree": 2, "disagree": 0}, "on_each_pair's_order": {"agree": 1, "disagree": 0}}, "r²SCAN against r²SCAN+rVV10": {"on_each_member's_sign": {"agree": 2, "disagree": 0}, "on_each_pair's_order": {"agree": 1, "disagree": 0}, "mean_difference": 0.0235, "mean_absolute_difference_as_percent_of_the_mean_size": 2.3, "mean_absolute_difference_in_changes_between_members_as_percent_of_their_mean_size": 20.8}, "PBEsol against r²SCAN+rVV10": {"on_each_member's_sign": {"agree": 2, "disagree": 0}, "on_each_pair's_order": {"agree": 1, "disagree": 0}, "mean_difference": -0.503, "mean_absolute_difference_as_percent_of_the_mean_size": 27.6, "mean_absolute_difference_in_changes_between_members_as_percent_of_their_mean_size": 33.8}, "PBEsol with spin–orbit coupling against r²SCAN+rVV10": {"on_each_member's_sign": {"agree": 2, "disagree": 0}, "on_each_pair's_order": {"agree": 1, "disagree": 0}, "mean_difference": -0.579, "mean_absolute_difference_as_percent_of_the_mean_size": 31.7, "mean_absolute_difference_in_changes_between_members_as_percent_of_their_mean_size": 56.9}, "LDA against r²SCAN+rVV10": {"on_each_member's_sign": {"agree": 2, "disagree": 0}, "on_each_pair's_order": {"agree": 1, "disagree": 0}, "mean_difference": -0.557, "mean_absolute_difference_as_percent_of_the_mean_size": 30.5, "mean_absolute_difference_in_changes_between_members_as_percent_of_their_mean_size": 7.5}, "HSE06 against r²SCAN+rVV10": {"on_each_member's_sign": {"agree": 2, "disagree": 0}, "on_each_pair's_order": {"agree": 1, "disagree": 0}, "mean_difference": 0.403, "mean_absolute_difference_as_percent_of_the_mean_size": 22.1, "mean_absolute_difference_in_changes_between_members_as_percent_of_their_mean_size": 42.9}}}]}